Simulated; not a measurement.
{"formula": "C22H22CoN8O6S2", "space_group": "P-1", "property": "magnetic ground state among collinear orders", "method": {"name": "r²SCAN+rVV10", "program": "dft", "known_error": "On insulators without a U in our tests, it told rightly whether a magnet has a net moment or is an antiferromagnet in 124 of 135, missed measured ordered moments by 0.4 μB on average, and gave an order to 9 of 22 that really have none. Its competing phases and elements may have used any of our builds. Put on one zero, their energies agreed within 0.13 meV per atom in nine of ten, but about one magnetic run in fifty ended in another state."}, "notes": ["The moments are spins alone, and a site's is that within a sphere whose radius is about 0.4 of its atom's shortest bond.", "Without a U, the gap in r²SCAN+rVV10 of a compound with moments on an open d shell can be several times too narrow."], "caution": "Some of these results are doubtful; see the notes after them.", "values": {"magnetic_order": "ferromagnetic", "kind_of_order_is_decided_in_this_method": false, "net_moment_μB_per_formula_unit": 3.0, "magnetisation_T": 0.056, "site_moments_μB": {"Co": 2.59}}, "structure": {"cell": {"a": 7.833, "b": 9.587, "c": 9.88, "alpha": 59.88, "beta": 85.89, "gamma": 75.34}, "sites": [["Co", "1a", 0, 0, 0], ["C", "2i", 0.16, 0.174, 0.6856], ["C", "2i", 0.1366, 0.9377, 0.7236], ["C", "2i", 0.1793, 0.2522, 0.008], ["C", "2i", 0.1877, 0.0209, 0.5742], ["C", "2i", 0.2458, 0.609, 0.6227], ["C", "2i", 0.2577, 0.5947, 0.4909], ["C", "2i", 0.3297, 0.9994, 0.1583], ["C", "2i", 0.4116, 0.1007, 0.1746], ["C", "2i", 0.397, 0.5554, 0.7216], ["C", "2i", 0.4224, 0.5282, 0.4498], ["C", "2i", 0.4419, 0.5141, 0.3124], ["O", "2i", 0.1426, 0.4684, 0.2694], ["O", "2i", 0.171, 0.7528, 0.1407], ["O", "2i", 0.3253, 0.5669, 0.0463], ["N", "2i", 0.1189, 0.0347, 0.7917], ["N", "2i", 0.1842, 0.0953, 0.0538], ["N", "2i", 0.2026, 0.1704, 0.5527], ["N", "2i", 0.3144, 0.2599, 0.0785], ["H", "2i", 0.0825, 0.361, 0.9251], ["H", "2i", 0.1577, 0.2788, 0.7001], ["H", "2i", 0.1126, 0.8154, 0.7875], ["H", "2i", 0.1183, 0.6595, 0.6523], ["H", "2i", 0.1404, 0.6358, 0.4163], ["H", "2i", 0.2161, 0.2713, 0.448], ["H", "2i", 0.2135, 0.989, 0.4832], ["H", "2i", 0.3356, 0.3669, 0.0656], ["H", "2i", 0.3653, 0.8658, 0.2125], ["H", "2i", 0.3873, 0.5677, 0.8251], ["H", "2i", 0.4712, 0.9244, 0.7579], ["S", "2i", 0.2565, 0.5812, 0.1811]], "relaxed_in": "r²SCAN+rVV10", "starting_structure": "a measured one from the Crystallography Open Database"}, "ground_state": {"method": "r²SCAN+rVV10", "program": "dft", "energy_above_hull_meV_per_atom": 222}, "notes_on_the_results": {"notes": ["The magnetic order is undecided, since the lowest states are too close to rank with confidence. One of them has opposed spins and no net moment, and the values are for another. The spins lie 7.8 Å or more apart and hardly couple, so they would be paramagnetic at all but the lowest temperatures.", "This is the lowest state found from nine collinear starts. With the full k-points, and relaxed only where that promised a gain, the best other state, in which the share of Co–Co pairs that are opposed is none at 7.83 Å, none at 9.59 Å and all at 9.72 Å, lies within 0.1 meV per Co of it.", "Other spin states of Co were relaxed from the one that is given, of a net 3 μB per Co, with any net moment held. They kept its symmetry, so another distortion could lower them. The state of 1 μB lies 234 meV per Co lower. So the state of 3 μB, to which every other result here belongs, isn't the lowest."]}}